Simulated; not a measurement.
{"formula": "AgInO2", "space_group": "R-3m", "property": "effective masses", "method": {"name": "r²SCAN without spin–orbit coupling or phonons, as the bare bands' conductivity masses, averaged over each edge's carriers at 300 K", "program": "The DFT code and BoltzTraP2 26.3.1"}, "notes": ["A carrier's mass is the harmonic mean over directions.", "The distance to the next band is the least at one k-point, among the states within 0.1 eV of the edge.", "Coordinates of k are in the reciprocal axes of the conventional cell.", "The remaining notes are on the crystal's structure and ground state.", "r²SCAN puts Cu's and Ag's filled d levels too high, so such a compound's gap is typically 0.8 to 1.5 eV too narrow, and can close."], "caution": "Some of these results are doubtful; see the notes after them.", "structure": {"cell": {"a": 3.284, "c": 18.951}, "sites": [["Ag", "3a", 0, 0, 0], ["In", "3b", 0, 0, 0.5], ["O", "6c", 0, 0, 0.11]], "relaxed_in": "r²SCAN", "starting_structure": "a measured one from the Crystallography Open Database"}, "values": {"electron_mass_mₑ": 0.33, "electron_masses_by_direction_mₑ": {"in the ab plane": 0.37, "along c": 0.27}, "electron_density_of_states_mass_mₑ": 0.32, "effective_density_of_conduction_states_at_300_K_per_cm3": 4.6e+18, "conduction_bottom_at": "Γ", "distance_to_the_next_conduction_band_eV": 4.14, "hole_mass_mₑ": 1.3, "hole_masses_by_direction_mₑ": {"in the ab plane": 1.2, "along c": 1.7}, "hole_density_of_states_mass_mₑ": 8.3, "effective_density_of_valence_states_at_300_K_per_cm3": 6e+20, "valence_top_at": "near k = (0.16, 0.42, 1)", "distance_to_the_next_valence_band_eV": 0.56}, "ground_state": {"method": "r²SCAN", "program": "dft", "energy_above_hull_meV_per_atom": 0, "magnetic_order": "none"}, "notes_on_the_results": {"notes": ["The gap of these bands, 0.73 eV, is well under HSE06's with spin–orbit coupling, 1.61, so a light band's mass is probably too light."], "on_the_method": {"known_error": "These bands' gap is far from HSE06's, which our tests don't cover, and a light band's mass can then be off by a factor of two or more."}}, "run_times": {"this_property": ["r²SCAN single point with band energies, 6 runs (4 atoms, 400 k-points): from 2 s (bands at 1 k-point) to 4 s (bands at 320 k-points) on 4 vCPUs (AMD EPYC), summing to 20 s.", "BoltzTraP2, band interpolation and Boltzmann transport (4 atoms, 2 bands, 641 irreducible k-points): 19 s on 4 vCPUs (AMD EPYC).", "Together these used 2.6 vCPU-minutes."]}}